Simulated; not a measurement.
{"formula": "CuIrSiS4", "space_group": "Imma", "property": "surface energy and band edges", "of": {"face": "(1 0 1)", "termination": "half a plane of Si, with Cu at 0.67 Å beneath it as cut"}, "method": {"name": "r²SCAN on a slab, with HSE06 for the band edges that are marked so", "program": "dft", "known_error": "In our tests on ten faces, ionisation energies were on average 0.4 eV off in HSE06 and 0.8 in r²SCAN, and up to 1.1 and 1.7 too low (MgO), and seven faces' affinities 0.3 and 0.4 eV off on average, and up to 0.9 and 1.2; the surface energy is untested."}, "notes": ["The band edges are the crystal's own, and leave out the face's states in the gap.", "The cut leaves half of one plane on each side, and a face that ends in a whole plane can have very different values.", "The cut breaks 7.2 Si–S (2.28 to 2.36 Å) and 4.8 Cu–S (2.27 Å) bonds per nm², for the two new faces together.", "The slab is bare and stoichiometric. A learned potential (PET-OMat) chose its cut and starting positions, from which r²SCAN relaxed it, with its middle held. A reconstruction may have been missed.", "The values leave out spin–orbit coupling.", "The remaining notes are on the crystal's structure and ground state.", "r²SCAN puts Cu's and Ag's filled d levels too high, so such a compound's gap is typically 0.6 to 1.1 eV too narrow, and can close."], "values": {"surface_energy_J_per_m2": 0.88, "ionisation_energy_eV": 5.55, "electron_affinity_eV": 4.15, "ionisation_energy_hse06_eV": 5.99, "electron_affinity_hse06_eV": 3.93, "gap_at_face_eV": 0.13, "empty_surface_states_below_conduction_bottom_eV": 1.27, "tensile_surface_stress_averaged_over_directions_N_per_m": -0.3, "outer_atoms_move_out_from_slab_middle_A": {"Si": 0.04}}, "structure": {"cell": {"a": 6.84, "b": 7.052, "c": 9.648}, "sites": [["Cu", "4e", 0, 0.25, 0.6207], ["Si", "4c", 0.25, 0.25, 0.25], ["Ir", "4a", 0, 0, 0], ["S", "8h", 0, -0.02, 0.7559], ["S", "8i", 0.2284, 0.25, 0.0139]], "relaxed_in": "r²SCAN", "starting_structure": "a guess, made by putting other elements into a known structure and scaling its cell", "slab": {"atoms": 84, "thickness_A": 16.7, "surface_cell": {"a": 6.88, "b": 12.12, "gamma": 88.4}}}, "ground_state": {"method": "r²SCAN", "program": "dft", "energy_above_hull_meV_per_atom": 0, "magnetic_order": "none"}, "notes_on_the_results": {"notes": ["The band edges in HSE06 rest on its gap for the crystal, of 2.06 eV. In our tests on eight semiconductors of Ru or Ir, HSE06's gaps were 0.3 eV wider than measured on average, and r²SCAN's were the nearer in six.", "Another cut of this face gives 0.87 J/m², as the mean of its two sides."]}, "run_times": {"this_property": ["The learned potential PET-OMat, first guess at the structure, which DFT may not use (14 atoms): 15 s on 4 vCPUs (AMD EPYC).", "The learned potential PET-OMat, screening and relaxations of candidate slabs, 3 runs (at most 128 atoms): from 89 s (1 face) to 8.5 min (12 faces) on 16 vCPUs, summing to 12 min.", "r²SCAN single point, 22 runs: from 13 s (56 atoms, 6 k-points, cell with vacuum) to 4.6 min (70 atoms, 64 k-points, cell with vacuum) on 16 vCPUs, summing to 20 min.", "r²SCAN single point, 6 runs: from 8 s (14 atoms, 45 k-points) to 20 s (28 atoms, 45 k-points) on 4 vCPUs (Intel Xeon), summing to 82 s.", "r²SCAN relaxation in a fixed cell, 9 runs (cell with vacuum): from 14 s (28 atoms, 9 k-points, 8 steps) to 2.4 min (140 atoms, 4 k-points, 5 steps) on 16 vCPUs, summing to 11 min.", "r²SCAN single point with band energies, 4 runs (cell with vacuum): from 57 s (42 atoms, 64 k-points, bands at 13 k-points) to 6.5 min (140 atoms, 9 k-points, bands at 12 k-points) on 16 vCPUs, summing to 12 min.", "r²SCAN single point with band energies, 2 runs (14 atoms, bands at 1 k-point): 6 s (3×3×3 k-mesh) and 8 s (4×4×4 k-mesh) on 4 vCPUs (Intel Xeon).", "HSE06 single point with band energies (14 atoms, 4×4×4 k-mesh, bands at 3 k-points): 32 s on 16 vCPUs (AMD EPYC).", "HSE06 single point, 4 runs (cell with vacuum): from 48 s (28 atoms, 9 k-points) to 6.2 min (84 atoms, 4 k-points) on 16 vCPUs, summing to 14 min.", "Together these used 19 vCPU-hours.", "These runs were for 6 cuts of its faces together."]}}